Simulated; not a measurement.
{"formula": "Na2Y2B2TeO10", "space_group": "P2_1/c", "property": "orbital make-up of the electronic states", "method": {"name": "r²SCAN, with Löwdin's projections of the states", "program": "our DFT code", "known_error": "In our tests on 61 crystals, our DFT code and VASP agreed within 0.05 eV on a centre and 1 point on a share nine times in ten, but another choice of orbitals often changes a share by 10 to 60% of itself, and typically moves a centre by 0.1 eV, or by 0.3 for an early metal's d and 0.7 for a metal's p."}, "notes": ["Our DFT code projects the states on free atoms' orbitals, made orthogonal by Löwdin's method, and our own script averages over energy, so counts and shares are approximate.", "A shell's centre is the mean energy of the middle 80% of its filled states, over all its element's atoms, and its marks are the means around their 10% and 90% points. Its count includes its share of the bonds, so a formally empty shell has one too.", "What a shell has below the lowest energy that is counted, as in the 2s bands of N, O and F, is left out, so its count can be short.", "Energies are from the valence-band top, and states are counted down to −12 eV, or −17 for Te 5s. A shell may have gaps between its marks, so its centre is a mean and needn't be a level. Weight in a distant band can pull a mark far out, and the centre too.", "The shares of the highest filled and the lowest empty state are means over any states that are degenerate with them. Those within 0.3 eV can differ, since a flatter band nearby can outweigh that state.", "The rest of the states lies in shells that aren't named, such as most elements' outer s, or in no orbital, as between the atoms. Most metals' empty p shells aren't projected on, so their neighbours' counts and shares take in part of that weight.", "The d shell of Y is wide enough to take in part of the neighbours' states, so its weight in the filled states can be too high.", "These states are calculated without spin–orbit coupling, which would split Te 5p.", "The remaining notes are on the crystal's structure and ground state.", "The gap in r²SCAN is typically 20 to 30% too narrow, by our tests."], "values": {"filled_shells": {"Y 4d": {"electrons_per_atom": 1.1, "centre_eV": -2.71, "lower_mark_eV": -5.2, "upper_mark_eV": -0.8}, "B 2p": {"electrons_per_atom": 1.0, "centre_eV": -4.04, "lower_mark_eV": -5.7, "upper_mark_eV": -2.4}, "Te 5s": {"electrons_per_atom": 0.7, "centre_eV": -9.48, "lower_mark_eV": -9.7, "upper_mark_eV": -7.1}, "Te 5p": {"electrons_per_atom": 1.3, "centre_eV": -5.45, "lower_mark_eV": -7.1, "upper_mark_eV": -3.3}, "O 2p": {"electrons_per_atom": 5.0, "centre_eV": -2.28, "lower_mark_eV": -5.3, "upper_mark_eV": -0.5}}, "shares_within_0.3_eV_of_the_valence_band_top_percent": {"O 2p": 95, "Y 4d": 2, "the rest": 2}, "shares_within_0.3_eV_of_the_conduction_band_bottom_percent": {"O 2p": 37, "Te 5s": 27, "Y 4d": 6, "B 2p": 1, "the rest": 29}, "shares_of_the_highest_filled_state_percent": {"O 2p": 96, "Y 4d": 2, "the rest": 2}, "shares_of_the_lowest_empty_state_percent": {"O 2p": 33, "Te 5s": 25, "Y 4d": 5, "B 2p": 1, "the rest": 36}}, "structure": {"cell": {"a": 6.29, "b": 9.968, "c": 6.743, "beta": 104.03}, "sites": [["Na", "4e", 0.4122, 0.1098, 0.8331], ["Y", "4e", 0.1262, 0.6667, 0.0229], ["B", "4e", 0.3373, 0.1, 0.3708], ["Te", "2a", 0, 0, 0], ["O", "4e", 0.0086, 0.1492, 0.8237], ["O", "4e", 0.1595, 0.6156, 0.3639], ["O", "4e", 0.2013, 0.0609, 0.4907], ["O", "4e", 0.2914, 0.0592, 0.1635], ["O", "4e", 0.4824, 0.6751, 0.0589]], "relaxed_in": "r²SCAN", "starting_structure": "a measured one from the Crystallography Open Database"}, "ground_state": {"method": "r²SCAN", "program": "our DFT code", "energy_above_hull_meV_per_atom": 0, "magnetic_order": "none"}, "run_times": {"this_property": ["Our DFT code, r²SCAN single point with density of states (34 atoms, 48 k-points, 486-point k-mesh for the density of states): 78 s on 16 vCPUs (AMD EPYC)."]}}